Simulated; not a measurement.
{"formula": "Sb2Se3", "space_group": "Pnma", "property": "the optical frequencies, with the atoms that move in each", "method": {"name": "lattice dynamics at Γ, starting from the crystal as relaxed in vdW-DF2", "program": "VASP 6.6.1", "run_in": "vdW-DF2", "as_run": ["VASP calculated the vibrations at Γ from displacements in vdW-DF2, for the relaxed crystal."], "in_general": "The harmonic frequencies at the zone centre of the primitive cell are calculated in the ground state's own method and magnetic order, for a metal or an insulator. They leave out the longitudinal shift, anharmonicity and the rest of the zone, so they can't show that a crystal is stable. Against 15 or more crystals' measurements, r²SCAN's and HSE06's highest frequency was typically 2 or 3% off, more if soft. Our DFT code gives the force constants, or VASP the forces on displaced atoms, from which our own scripts take them. The scripts impose the crystal's symmetry and the acoustic sum rule, and find the modes."}, "notes": ["VASP calculated the vibrations at Γ from displacements in vdW-DF2, for the relaxed crystal."], "caution": "Some of these results are doubtful; see the notes after them.", "structure": {"cell": {"a": 12.883, "b": 4.184, "c": 12.195}, "sites": [["Sb", "4c", 0.039, 0.25, 0.1684], ["Sb", "4c", 0.3627, 0.25, 0.9587], ["Se", "4c", 0.0531, 0.25, 0.6298], ["Se", "4c", 0.2079, 0.25, 0.3088], ["Se", "4c", 0.3718, 0.25, 0.5517]], "relaxed_in": "vdW-DF2", "starting_structure": "a measured one from the Crystallography Open Database"}, "values": {"lowest_optical_vibration_at_Γ_in_cm⁻¹": -4, "highest_vibration_at_Γ_without_the_longitudinal_shift_in_cm⁻¹": 200}, "notes_on_the_results": {"notes": ["Optical vibrations at Γ in cm⁻¹, each with the element that has the largest share of its kinetic energy: 4i (55% Sb), 24 (51% Se), 30 (53% Sb), 31 (70% Sb), 33 (90% Sb), 35 (91% Sb), 37 (75% Sb), 38 (81% Sb), 40 (81% Sb), 41 (55% Se), 44 (74% Sb), 44 (73% Sb), 47 (54% Sb), 50 (56% Sb), 55 (65% Sb), 56 (54% Sb), 59 (56% Sb), 60 (62% Se), 62 (66% Se), 74 (54% Se), 75 (52% Sb), 76 (60% Se), 76 (69% Se), 80 (61% Se), 83 (90% Se), 85 (63% Sb), 86 (67% Se), 87 (100% Se), 89 (100% Se), 93 (95% Se), 96 (90% Se), 104 (99% Se), 104 (99% Se), 108 (87% Se), 109 (89% Se), 115 (87% Se), 117 (87% Se), 123 (72% Se), 124 (72% Se), 127 (77% Se), 127 (76% Se), 135 (83% Se), 137 (82% Se), 150 (70% Se), 151 (70% Se), 162 (50% Sb), 162 (52% Se), 163 (70% Se), 164 (72% Se), 174 (66% Se), 179 (66% Se), 181 (60% Se), 184 (64% Se), 186 (58% Se), 187 (57% Se), 196 (56% Se), 200 (58% Se). In a polar crystal these are the transverse frequencies.", "The lowest frequency is too near zero to tell whether the crystal would distort, since for such a vibration a real one under 20 cm⁻¹ can't be told from an imaginary one.", "By site, the lowest vibration's kinetic energy is 32% Sb2, 23% Sb1, 15% Se3, 15% Se1 and 15% Se2.", "With an imaginary vibration, no element's frequency in step with its copies is given, nor the root mean square of all."], "on_the_method": {"caveats": ["The lowest frequency is too near zero to tell whether the crystal would distort, since for such a vibration a real one under 20 cm⁻¹ can't be told from an imaginary one."]}}, "run_times": {"this_calculation": ["VASP, vdW-DF2 forces in one displaced cell for Γ phonons, 20 runs (20 atoms, 81 k-points): 6.9 to 19 min each on 16 vCPUs, summing to 4.0 h."]}}